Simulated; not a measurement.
{"formula": "C2H12N6O8S2Zn", "space_group": "I-42d", "property": "orbital make-up of the electronic states", "method": {"name": "r²SCAN+rVV10, with Löwdin's projections of the states", "program": "our DFT code", "known_error": "In our tests on 61 crystals, our DFT code and VASP agreed within 0.05 eV on a centre and 1 point on a share nine times in ten, but another choice of orbitals often changes a share by 10 to 60% of itself, and typically moves a centre by 0.1 eV, or by 0.3 for an early metal's d and 0.7 for a metal's p."}, "notes": ["Our DFT code projects the states on free atoms' orbitals, made orthogonal by Löwdin's method, and our own script averages over energy, so counts and shares are approximate.", "A shell's centre is the mean energy of the middle 80% of its filled states, over all its element's atoms, and its marks are the means around their 10% and 90% points. Its count includes its share of the bonds, so a formally empty shell has one too.", "In our tests against measurement (in arXiv:1505.05245 and arXiv:2007.11150), r²SCAN put the d states of Zn and Cd 1.6 to 3.2 eV too high.", "Energies are from the valence-band top, and states are counted down to −12 eV, or −17 for Zn 3d. A shell may have gaps between its marks, so its centre is a mean and needn't be a level. Weight in a distant band can pull a mark far out, and the centre too.", "The shares of the highest filled and the lowest empty state are means over any states that are degenerate with them. Those within 0.3 eV can differ, since a flatter band nearby can outweigh that state.", "The remaining notes are on the crystal's structure and ground state.", "The gap in r²SCAN+rVV10 is typically 20 to 30% too narrow, by our tests."], "caution": "Some of these results are doubtful; see the notes after them.", "values": {"filled_shells": {"Zn 3d": {"electrons_per_atom": 9.9, "centre_eV": -4.29, "lower_mark_eV": -5.8, "upper_mark_eV": -2.2}, "C 2p": {"electrons_per_atom": 1.8, "centre_eV": -5.88, "lower_mark_eV": -8.5, "upper_mark_eV": -4.5}, "O 2p": {"electrons_per_atom": 4.9, "centre_eV": -3.0, "lower_mark_eV": -7.2, "upper_mark_eV": -0.5}, "N 2p": {"electrons_per_atom": 4.2, "centre_eV": -4.76, "lower_mark_eV": -9.2, "upper_mark_eV": -0.2}, "H 1s": {"electrons_per_atom": 0.5, "centre_eV": -7.23, "lower_mark_eV": -10.1, "upper_mark_eV": -5.6}, "S 3p": {"electrons_per_atom": 1.2, "centre_eV": -6.19, "lower_mark_eV": -7.3, "upper_mark_eV": -3.6}}, "shares_within_0.3_eV_of_the_valence_band_top_percent": {"N 2p": 79, "O 2p": 19, "Zn 3d": 1, "the rest": 1}, "shares_within_0.3_eV_of_the_conduction_band_bottom_percent": {"H 1s": 21, "O 2p": 5, "N 2p": 1, "S 3p": 1, "the rest": 72}, "shares_of_the_highest_filled_state_percent": {"N 2p": 97, "O 2p": 2, "the rest": 1}, "shares_of_the_lowest_empty_state_percent": {"H 1s": 22, "O 2p": 4, "N 2p": 1, "S 3p": 1, "the rest": 73}}, "structure": {"cell": {"a": 9.433, "c": 14.039}, "sites": [["Zn", "4a", 0, 0, 0], ["C", "8d", 0.4871, 0.25, 0.125], ["O", "16e", 0.076, 0.6671, 0.1883], ["O", "16e", 0.1101, 0.1525, 0.1808], ["N", "8d", 0.628, 0.25, 0.125], ["N", "16e", 0.0829, 0.1781, 0.6916], ["H", "16e", 0.0285, 0.1356, 0.7467], ["H", "16e", 0.1897, 0.1802, 0.6937], ["H", "16e", 0.1821, 0.696, 0.5748], ["S", "8d", 0.0226, 0.25, 0.125]], "relaxed_in": "r²SCAN+rVV10", "starting_structure": "a calculated one from the Materials Project"}, "ground_state": {"method": "r²SCAN+rVV10", "program": "our DFT code", "energy_above_hull_meV_per_atom": 42, "magnetic_order": "none"}, "notes_on_the_results": {"notes": ["What a shell has below the lowest energy that is counted, as in the 2s bands of N, O and F, is left out, so its count can be short. That limit may run through a band here, so the marks and centres of H 1s may depend on it.", "The rest of the states lies in shells that aren't named, such as most elements' outer s, or in no orbital, as between the atoms. At the conduction-band bottom it is so large that the named shells are a poor description. Most metals' empty p shells aren't projected on, so their neighbours' counts and shares take in part of that weight."]}, "run_times": {"this_property": ["Our DFT code, r²SCAN+rVV10 single point with density of states (62 atoms, 4×4×4 k-mesh, 8×8×8 k-mesh for the density of states): 2.9 min on 16 vCPUs (AMD EPYC)."]}}